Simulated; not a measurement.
{"formula": "Pa2O5", "space_group": "C2/c", "property": "refractive index and optical absorption", "method": {"name": "r²SCAN with spin–orbit coupling, by independent particles, with the shift that would give HSE06's gap without the coupling, and without excitons, local fields or phonons", "program": "dft", "known_error": "In our tests it missed 15 measured gaps of compounds of Tl, Pb or Bi by 0.4 eV on average, mostly too low, and eight refractive indices were 4% too high."}, "notes": ["Each transition is smeared by 0.1 eV, which limits how well an onset is placed.", "r²SCAN misplaces the f levels of Pa, so the transitions from or to them are unreliable.", "The remaining notes are on the crystal's structure and ground state.", "Few compounds of Pa have been made, so a missing competing phase is likelier than usual.", "Where empty 5f levels set the gap, that in r²SCAN can be far narrower than a hybrid functional's, and we haven't tested it against measurement.", "With spin–orbit coupling a gap in r²SCAN is usually too narrow, so it needn't be nearer the real one than the gap without."], "caution": "The crystal's structure or ground state is in some doubt; see the notes after the results.", "values": {"refractive_index_at_long_wavelengths": 1.99, "electronic_permittivity": 3.97, "refractive_index_at_589_nm": 2.03, "refractive_index_at_589_nm_by_polarisation": {"along c": 1.98, "along b": 2.04, "perpendicular to the bc plane": 2.09}, "birefringence_at_long_wavelengths": 0.109, "birefringence_at_589_nm": 0.113, "abbe_number": 35, "onset_of_direct_absorption_at_1_per_μm_eV": 4.96, "onset_above_band_gap_eV": 0.85, "onset_of_direct_absorption_at_10_per_μm_eV": 5.48, "direct_absorption_at_589_nm_per_μm": 0, "efficiency_of_an_ideal_solar_cell_0.5_μm_thick_by_direct_absorption_percent": 0.0}, "structure": {"cell": {"a": 9.297, "b": 6.839, "c": 8.038, "beta": 115.24}, "sites": [["Pa", "4a", 0, 0, 0], ["Pa", "4e", 0, 0.4665, 0.25], ["O", "4e", 0, 0.1184, 0.25], ["O", "8f", 0.0085, 0.3069, 0.9591], ["O", "8f", 0.2392, 0.4735, 0.3643]], "relaxed_in": "r²SCAN", "starting_structure": "a guess, made by putting other elements into another crystal's structure, and relaxing or resizing it with learned potentials"}, "ground_state": {"method": "r²SCAN", "program": "dft", "energy_above_hull_meV_per_atom": 46, "magnetic_order": "none"}, "notes_on_the_results": {"notes": ["Every transition is moved up by 1.59 eV, which without the coupling would make the least direct gap 4.82 eV, as in HSE06. The coupling narrows r²SCAN's least direct gap by 0.33 eV, to 2.90 eV, which the shift makes 4.49 eV. It narrows r²SCAN's band gap by 0.44 eV, and the same change turns the 4.55 eV in HSE06 into 4.11 eV.", "Direct absorption that is under 1 per μm, but can still matter in a thick piece, begins at the least direct gap of 4.49 eV.", "Some polarisation reaches 1 per μm at 4.91 eV, and at 5.24 eV all of them do, a spread of 0.34 eV. The first polarisation lies along b and the last perpendicular to the bc plane, 90° apart.", "Up to 11 eV, the mean ε₂, smoothed by 0.1 eV, has peaks of 4.5 at 6.9 eV and 4.9 at 8.3 eV.", "Without the coupling, by the same functional and shift, absorption would reach 1 per μm at 5.38 eV, which is 0.83 eV above its band gap of 4.55 eV; the spread between polarisations would be 0.17 eV; the index at 589 nm would be 2.04; the Abbe number would be 34.4; a film's efficiency would be 0.0%.", "The remaining notes are on the crystal's structure and ground state.", "The crystal lies 46 meV per atom above another structure of this formula, one from our own calculations in space group R-3m."]}, "run_times": {"this_property": ["r²SCAN single point (14 atoms, 45 k-points): 8 s on 4 vCPUs (AMD EPYC).", "HSE06 single point with band energies (14 atoms, 30 k-points, bands at 6 k-points): 82 s on 16 vCPUs (AMD EPYC).", "r²SCAN+SOC single point with band energies (14 atoms, 45 k-points, with a search for the band edges over many further k-points): 19 s on 16 vCPUs (AMD EPYC).", "r²SCAN+SOC single point with independent-particle optics (14 atoms, 75 k-points, 2,025-point k-mesh for the optics, 192 empty bands): 38 min on 32 vCPUs (Intel Xeon).", "r²SCAN single point with independent-particle optics (14 atoms, 75 k-points, 2,025-point k-mesh for the optics, 152 bands): 71 s on 16 vCPUs (AMD EPYC).", "r²SCAN single point with independent-particle optics (14 atoms, 75 k-points, 152 bands, k·p interpolation between the k-points): 1.7 min on 4 vCPUs (AMD EPYC).", "Together these used 21 vCPU-hours."]}}